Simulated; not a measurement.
{"series": "XPS lines: the dangling bonds of one stack, in a stack of HfO₂/SiO₂ on Si(001) (model 2)", "what_changes": "its site. The atom with the hole differs too, as each member says", "about": "These values are gathered from the members' own records, and the series may have further members that aren't given here. A pair of members is compared in the methods that have both. The methods disagree on it if two put it in opposite orders, each by more than any stated margin, and it's otherwise too close to tell if one is within that margin. Signs are counted likewise. A percentage is null where the mean size is within the margin. Agreement between methods doesn't show that they're right.", "quantities": [{"quantity": "the change that the defect makes in an atom's O 1s binding energy, in eV, with the defect in charge −1", "methods_and_checks": ["XPS binding energies by ΔSCF in VASP 6.6.1, with plane waves to 420 eV and PAW potentials, in the screened hybrid HSE06, the meta-GGA r²SCAN and the GGA PBEsol, each self-consistent. A binding energy is the total energy with one core electron taken from one atom, less the ground state's, with the atoms held. The valence electrons relax about the hole. The hole is spherical and has no spin, and the other core electrons are frozen, so there are no multiplets, spin–orbit splittings, satellites or widths. The structures were relaxed beforehand in our DFT code's HSE06. The runs have the one k-point (¼, ¼, ¼). The electron leaves the cell, and the hole's periodic images are removed by this study's own solution of Komsa and Pasquarello's model, with the layers' calculated optical permittivities. That leaves a lone hole at its nearest interface, with the thick layer on each side going on for ever, and with any layer of under 8.5 Å between them as it is. No layer has free carriers. The defect has the lowest form that a search found near its site, from starts that were built by rule or proposed by learned potentials. It's named as it was built, and its bonds show what it became. Only a few of the added and near atoms have a hole. Most near ones were picked for a bond to an added atom or for the largest change of their potential in our DFT code, so they aren't typical. Each charge has the spin that a search for lower electronic states found in our DFT code, and keeps it with the hole. Of the charges that stayed at the defect, those given are up to three that HSE06 has lowest as the Fermi level crosses the gap of Si, with the one at its top, and the neutral one of a bare O vacancy. None under −4 was tried, and those over +4 only for some impurities and added protons. The defect's own images are removed by that model too, with static permittivities, and its cell is lined up with the clean stack at the far atoms. Each binding energy is calculated as a difference from the same line in a gas, and put on an absolute scale by the measured O 1s at 539.9 eV in H₂O (as given in Huang, J. Chem. Theory Comput., 20, 7990, 2024). A shift uses no measured value. The valence edge of Si is its bulk's, at the layer's middle in the clean stack, in each functional's own bands, and a crystal's includes spin–orbit coupling. Its distance from this cell's last filled level is our DFT code's, with r²SCAN's for PBEsol. A measurement from the Fermi level is higher by that level's height over the edge. Against measurements, this study's HSE06 values (r²SCAN's at metals) were off on average by 0.32 eV (28.4%) in 55 shifts of atoms at interfaces or defects (with the right sign in 50 of the 51 of 0.3 eV or more), 0.33 eV (12.1%) in 16 shifts between layers (with the right sign in 16 of the 16 of 0.3 eV or more) and 0.42 eV (42% of a typical shift of 1 eV) in 38 lines counted from another element's or from a metal's Fermi level. Our marks are 25% with nine right signs in ten for each of the first two groups, and 0.5 eV for the third. By those, the first misses. Without GeO₂'s values, whose miss led us to change Ge's PAW file, the first group was 0.29 eV (26.6%) off, and the first misses. 49 more measured values have no calculated one. A measured peak's assignment to a bonding is itself often inferred, and some were measured on another shell, as Ga's and Ge's 3d. Of the shifts in the first two groups, O's 12 were 0.50 eV (32.1%) off. As a test of the frozen core, HSE06's shifts between gas molecules were set against all-electron ΔSCF in PySCF: O 1s was, on average over 15 shifts, 0.02 eV (1%) off. Each value is one atom's, in one small model, and atoms of one bonding differ by a few tenths of an eV in a glass. The core is frozen but for the hole."], "members": [{"member": "a dangling bond on Si, backed by three Si (built at H106), 0.4 Å into the Si from interface 1: O101, 3.0 Å from the defect's centre, with bonds to two Si", "HSE06": -0.57, "r²SCAN": -0.55, "PBEsol": -0.52}, {"member": "a dangling bond on Si, backed by three Si (built at H116), 0.3 Å into the Si from interface 4: O115, 3.3 Å from the defect's centre, with bonds to two Si", "HSE06": -0.59, "r²SCAN": -0.56, "PBEsol": -0.48}, {"member": "a dangling bond on Si, backed by two Si and one O (built at H100), 0.2 Å into the Si from interface 1: O97, 1.7 Å from the defect's centre, with bonds to two Si", "HSE06": -1.13, "r²SCAN": -1.1, "PBEsol": -1.04}], "agreement": {"margin": 0.1, "all methods": {"on_each_member's_sign": {"agree": 3, "disagree": 0}, "on_each_pair's_order": {"agree": 2, "disagree": 0, "too_close_to_tell": 1}}, "r²SCAN against HSE06": {"on_each_member's_sign": {"agree": 3, "disagree": 0}, "on_each_pair's_order": {"agree": 2, "disagree": 0, "too_close_to_tell": 1}, "mean_difference": 0.0267, "mean_absolute_difference_as_percent_of_the_mean_size": 3.5, "mean_absolute_difference_in_changes_between_members_as_percent_of_their_mean_size": 1.8}, "PBEsol against HSE06": {"on_each_member's_sign": {"agree": 3, "disagree": 0}, "on_each_pair's_order": {"agree": 2, "disagree": 0, "too_close_to_tell": 1}, "mean_difference": 0.0833, "mean_absolute_difference_as_percent_of_the_mean_size": 10.9, "mean_absolute_difference_in_changes_between_members_as_percent_of_their_mean_size": 10.7}}}, {"quantity": "the change that the defect makes in an atom's Si 2p binding energy, in eV, with the defect in charge −1", "methods_and_checks": ["XPS binding energies by ΔSCF in VASP 6.6.1, with plane waves to 420 eV and PAW potentials, in the screened hybrid HSE06, the meta-GGA r²SCAN and the GGA PBEsol, each self-consistent. A binding energy is the total energy with one core electron taken from one atom, less the ground state's, with the atoms held. The valence electrons relax about the hole. The hole is spherical and has no spin, and the other core electrons are frozen, so there are no multiplets, spin–orbit splittings, satellites or widths. The structures were relaxed beforehand in our DFT code's HSE06. The runs have the one k-point (¼, ¼, ¼). The electron leaves the cell, and the hole's periodic images are removed by this study's own solution of Komsa and Pasquarello's model, with the layers' calculated optical permittivities. That leaves a lone hole at its nearest interface, with the thick layer on each side going on for ever, and with any layer of under 8.5 Å between them as it is. No layer has free carriers. The defect has the lowest form that a search found near its site, from starts that were built by rule or proposed by learned potentials. It's named as it was built, and its bonds show what it became. Only a few of the added and near atoms have a hole. Most near ones were picked for a bond to an added atom or for the largest change of their potential in our DFT code, so they aren't typical. Each charge has the spin that a search for lower electronic states found in our DFT code, and keeps it with the hole. Of the charges that stayed at the defect, those given are up to three that HSE06 has lowest as the Fermi level crosses the gap of Si, with the one at its top, and the neutral one of a bare O vacancy. None under −4 was tried, and those over +4 only for some impurities and added protons. The defect's own images are removed by that model too, with static permittivities, and its cell is lined up with the clean stack at the far atoms. Each binding energy is calculated as a difference from the same line in a gas, and put on an absolute scale by the measured Si 2p at 107.3 eV in SiH₄ (as given in Ozaki, arXiv:1607.05544, 2016). A shift uses no measured value. The valence edge of Si is its bulk's, at the layer's middle in the clean stack, in each functional's own bands, and a crystal's includes spin–orbit coupling. Its distance from this cell's last filled level is our DFT code's, with r²SCAN's for PBEsol. A measurement from the Fermi level is higher by that level's height over the edge. Against measurements, this study's HSE06 values (r²SCAN's at metals) were off on average by 0.32 eV (28.4%) in 55 shifts of atoms at interfaces or defects (with the right sign in 50 of the 51 of 0.3 eV or more), 0.33 eV (12.1%) in 16 shifts between layers (with the right sign in 16 of the 16 of 0.3 eV or more) and 0.42 eV (42% of a typical shift of 1 eV) in 38 lines counted from another element's or from a metal's Fermi level. Our marks are 25% with nine right signs in ten for each of the first two groups, and 0.5 eV for the third. By those, the first misses. Without GeO₂'s values, whose miss led us to change Ge's PAW file, the first group was 0.29 eV (26.6%) off, and the first misses. 49 more measured values have no calculated one. A measured peak's assignment to a bonding is itself often inferred, and some were measured on another shell, as Ga's and Ge's 3d. Of the shifts in the first two groups, Si's 36 were 0.20 eV (10.8%) off. As a test of the frozen core, HSE06's shifts between gas molecules were set against all-electron ΔSCF in PySCF: Si 2p was, on average over 5 shifts, 0.26 eV (12%) too large. Each value is one atom's, in one small model, and atoms of one bonding differ by a few tenths of an eV in a glass. The core is frozen but for the hole."], "members": [{"member": "a dangling bond on Si, backed by three Si (built at H106), 0.4 Å into the Si from interface 1: Si95, 0.0 Å from the defect's centre, with bonds to three Si", "HSE06": -1.48, "r²SCAN": -1.47, "PBEsol": -1.28}, {"member": "a dangling bond on Si, backed by three Si (built at H116), 0.3 Å into the Si from interface 4: Si6, 0.0 Å from the defect's centre, with bonds to three Si", "HSE06": -1.51, "r²SCAN": -1.49, "PBEsol": -1.24}, {"member": "a dangling bond on Si, backed by two Si and one O (built at H100), 0.2 Å into the Si from interface 1: Si89, 0.0 Å from the defect's centre, with bonds to two Si and one O", "HSE06": -1.7, "r²SCAN": -1.69, "PBEsol": -1.52}], "agreement": {"margin": 0.1, "all methods": {"on_each_member's_sign": {"agree": 3, "disagree": 0}, "on_each_pair's_order": {"agree": 2, "disagree": 0, "too_close_to_tell": 1}}, "r²SCAN against HSE06": {"on_each_member's_sign": {"agree": 3, "disagree": 0}, "on_each_pair's_order": {"agree": 2, "disagree": 0, "too_close_to_tell": 1}, "mean_difference": 0.0133, "mean_absolute_difference_as_percent_of_the_mean_size": 0.9, "mean_absolute_difference_in_changes_between_members_as_percent_of_their_mean_size": 4.5}, "PBEsol against HSE06": {"on_each_member's_sign": {"agree": 3, "disagree": 0}, "on_each_pair's_order": {"agree": 2, "disagree": 0, "too_close_to_tell": 1}, "mean_difference": 0.217, "mean_absolute_difference_as_percent_of_the_mean_size": 13.9, "mean_absolute_difference_in_changes_between_members_as_percent_of_their_mean_size": 40.9}}}, {"quantity": "the change that the defect makes in an atom's O 1s binding energy, in eV, with the defect in charge 0", "methods_and_checks": ["XPS binding energies by ΔSCF in VASP 6.6.1, with plane waves to 420 eV and PAW potentials, in the screened hybrid HSE06, the meta-GGA r²SCAN and the GGA PBEsol, each self-consistent. A binding energy is the total energy with one core electron taken from one atom, less the ground state's, with the atoms held. The valence electrons relax about the hole. The hole is spherical and has no spin, and the other core electrons are frozen, so there are no multiplets, spin–orbit splittings, satellites or widths. The structures were relaxed beforehand in our DFT code's HSE06. The runs have the one k-point (¼, ¼, ¼). The electron leaves the cell, and the hole's periodic images are removed by this study's own solution of Komsa and Pasquarello's model, with the layers' calculated optical permittivities. That leaves a lone hole at its nearest interface, with the thick layer on each side going on for ever, and with any layer of under 8.5 Å between them as it is. No layer has free carriers. The defect has the lowest form that a search found near its site, from starts that were built by rule or proposed by learned potentials. It's named as it was built, and its bonds show what it became. Only a few of the added and near atoms have a hole. Most near ones were picked for a bond to an added atom or for the largest change of their potential in our DFT code, so they aren't typical. Each charge has the spin that a search for lower electronic states found in our DFT code, and keeps it with the hole. Of the charges that stayed at the defect, those given are up to three that HSE06 has lowest as the Fermi level crosses the gap of Si, with the one at its top, and the neutral one of a bare O vacancy. None under −4 was tried, and those over +4 only for some impurities and added protons. The defect's own images are removed by that model too, with static permittivities, and its cell is lined up with the clean stack at the far atoms. Each binding energy is calculated as a difference from the same line in a gas, and put on an absolute scale by the measured O 1s at 539.9 eV in H₂O (as given in Huang, J. Chem. Theory Comput., 20, 7990, 2024). A shift uses no measured value. The valence edge of Si is its bulk's, at the layer's middle in the clean stack, in each functional's own bands, and a crystal's includes spin–orbit coupling. Its distance from this cell's last filled level is our DFT code's, with r²SCAN's for PBEsol. A measurement from the Fermi level is higher by that level's height over the edge. Against measurements, this study's HSE06 values (r²SCAN's at metals) were off on average by 0.32 eV (28.4%) in 55 shifts of atoms at interfaces or defects (with the right sign in 50 of the 51 of 0.3 eV or more), 0.33 eV (12.1%) in 16 shifts between layers (with the right sign in 16 of the 16 of 0.3 eV or more) and 0.42 eV (42% of a typical shift of 1 eV) in 38 lines counted from another element's or from a metal's Fermi level. Our marks are 25% with nine right signs in ten for each of the first two groups, and 0.5 eV for the third. By those, the first misses. Without GeO₂'s values, whose miss led us to change Ge's PAW file, the first group was 0.29 eV (26.6%) off, and the first misses. 49 more measured values have no calculated one. A measured peak's assignment to a bonding is itself often inferred, and some were measured on another shell, as Ga's and Ge's 3d. Of the shifts in the first two groups, O's 12 were 0.50 eV (32.1%) off. As a test of the frozen core, HSE06's shifts between gas molecules were set against all-electron ΔSCF in PySCF: O 1s was, on average over 15 shifts, 0.02 eV (1%) off. Each value is one atom's, in one small model, and atoms of one bonding differ by a few tenths of an eV in a glass. The core is frozen but for the hole."], "members": [{"member": "a dangling bond on Si, backed by three Si (built at H106), 0.8 Å into the Si from interface 1: O101, 3.0 Å from the defect's centre, with bonds to two Si", "HSE06": -0.03, "r²SCAN": -0.04}, {"member": "a dangling bond on Si, backed by three Si (built at H116), 0.6 Å into the Si from interface 4: O115, 3.3 Å from the defect's centre, with bonds to two Si", "HSE06": -0.01, "r²SCAN": -0.02, "PBEsol": -0.05}, {"member": "a dangling bond on Si, backed by two Si and one O (built at H100), 0.6 Å into the Si from interface 1: O97, 1.7 Å from the defect's centre, with bonds to two Si", "HSE06": -0.09, "r²SCAN": -0.1}, {"member": "a dangling bond on Si, backed by two Si and one O (built at H114), 0.6 Å into the Si from interface 4: O108, 1.6 Å from the defect's centre, with bonds to two Si", "HSE06": -0.08, "r²SCAN": -0.08, "PBEsol": -0.09}], "agreement": {"margin": 0.1, "all methods": {"on_each_member's_sign": {"agree": 0, "disagree": 0, "too_close_to_tell": 4}, "on_each_pair's_order": {"agree": 0, "disagree": 0, "too_close_to_tell": 6}}, "r²SCAN against HSE06": {"on_each_member's_sign": {"agree": 0, "disagree": 0, "too_close_to_tell": 4}, "on_each_pair's_order": {"agree": 0, "disagree": 0, "too_close_to_tell": 6}, "mean_difference": -0.0075, "mean_absolute_difference_as_percent_of_the_mean_size": null, "mean_absolute_difference_in_changes_between_members_as_percent_of_their_mean_size": null}, "PBEsol against HSE06": {"on_each_member's_sign": {"agree": 0, "disagree": 0, "too_close_to_tell": 2}, "on_each_pair's_order": {"agree": 0, "disagree": 0, "too_close_to_tell": 1}, "mean_difference": -0.025, "mean_absolute_difference_as_percent_of_the_mean_size": null, "mean_absolute_difference_in_changes_between_members_as_percent_of_their_mean_size": null}}}]}